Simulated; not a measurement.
{"title": "Diffusion of Zn through Ti₃SiC₂, by Si vacancies", "series": ["Guests in Ti₃SiC₂, on the Si site", "Zn in conducting carbides, on a non-metal's site"], "method": "Plane-wave PAW DFT in our DFT code, in a neutral periodic cell of the ideal crystal, of fixed size, at 0 K, with no zero-point energy or spin–orbit coupling. The learned potential PET-OMat-S 1.0 proposed starting structures, and gives none of the values. r²SCAN relaxed them with quicker settings: a 2×2×2 k-mesh, a smearing of 0.2 eV, coarser grids, larger cores for a host's late metals, and plane waves that fade out around 390 eV. r²SCAN's energies are single points at those structures, on a 6×6×4 mesh (interpolated from a coarser one) with that cutoff at 390 eV and a search for lower electronic and magnetic states, and are extrapolated from a smearing of 0.1 eV to none. PBEsol, RPBE and optB86b-vdW gave single points on the coarse mesh, with spin only where r²SCAN has moments and with those structures stretched to each one's own lattice, and take r²SCAN's correction for the mesh.", "search": "The potential found 6 forms and tried 36 paths between them. r²SCAN then made 5 relaxations, screened the saddles that could matter by single points, and made 4 climbing-image elastic bands, from bent starts. No saddle's vibrations were calculated. The search allows one vacancy, within 6.1 Å of the guest, and at most one host atom on a wrong site, so it leaves out clusters of vacancies. This is diffusion through the perfect lattice, while in a real film grain boundaries are often much faster.", "definitions": "The migration barrier is the highest saddle of the lowest path found on which the guest can travel without end, over the defect's lowest form. The pair has to travel as a whole, so the vacancy must also get round the guest, or leave it and come back. A binding energy is positive where the two attract. The activation energies are the highest saddle over the lone guest on its site, with and without the cost of making the vacancy, and hold at low temperature while few guests are paired. But where a vacancy costs less than the binding energy, most guests on these sites are paired in equilibrium, so the one with equilibrium vacancies counts from the pair, and equals the migration barrier. Clusters aren't allowed for. A guest that prefers another sort of site has to pay that difference too. A removed host atom joins its own pure element (hexagonal close-packed Ti; diamond-cubic Si; diamond), so energies for different sites aren't for one equilibrium. A relaxation volume is by how much the defect would swell the crystal at a fixed shape (which the bulk modulus also assumes), and directions are on the conventional cell's three axes.", "known_errors": "Against measurements, the main method's activation energies with equilibrium vacancies, taken at a pure element's chemical potential or midway between the two and not at these records' narrower limits, were 51% off on average (2.25 eV, and at worst 101% too high, for Mo in MoSi₂) for 10 cases in TiC, ZrC, NbC, NiAl, MoSi₂, TiSi₂, CoSi₂ and TiN, and 9 were too high. That misses our mark for the values. The other functionals erred alike. The cell's size and the search's limits explain a part. The rest, which wasn't tested, is probably that real samples are off stoichiometry, and diffuse by clusters of defects or along boundaries. So diffusion in a real film may be many decades faster. The barrier wasn't checked apart from the other terms. In tests, a final mesh 1.6 times as dense moved 9 barriers by 0.01 eV on average (0.4% of their size, and 0.03 eV at most), and 21 vacancies' formation energies by 0.03 eV on average (1.4% of their size, and 0.13 eV at most). Cells of twice the size moved 14 barriers by 0.09 eV on average (3.0% of their size, and 0.39 eV at most), and 12 vacancies' formation energies by 0.07 eV on average (2.3% of their size, and 0.29 eV at most). VASP in our DFT code's place moved 7 barriers by 0.01 eV on average (0.3% of their size, and 0.02 eV at most), and 4 vacancies' formation energies by 0.01 eV on average (0.3% of their size, and 0.02 eV at most). The search can miss a lower path or form. Of 53 routes that a test searched again, twice as hard and with other potentials, 4 ended with a saddle or a resting form over 0.1 eV lower, and 2 with one that much higher, by up to 23% of the barrier. Binding energies are less sure in proportion. The denser mesh moved 7 of them by 0.03 eV on average (9% of their size, and 0.06 eV at most), and the larger cells moved 10 by 0.04 eV (10%, and 0.14 eV at most).", "host": {"name": "Ti₃SiC₂", "structure": "layered MAX phase", "space_group": "P6_3/mmc (194)", "r²SCAN lattice constants, Å": [3.067, 3.067, 17.681], "r²SCAN bulk modulus, GPa": 193, "supercell": "192 sites, at least 12.27 Å from their images", "formation energy, eV per atom": {"r²SCAN": -0.97, "PBEsol": -0.93, "RPBE": -0.86, "optB86b-vdW": -0.93}, "r²SCAN mean Bader charges, e": {"Ti": 1.62, "Si": -1.04, "C": -1.92}}, "values": {"migration barrier, eV": {"r²SCAN": 0.81, "PBEsol": 0.86, "RPBE": 0.78, "optB86b-vdW": 0.8}, "vacancy's formation energy, eV": {"against pure Si": {"r²SCAN": 2.04, "PBEsol": 2.48, "RPBE": 1.96, "optB86b-vdW": 2.3}}, "activation energy with equilibrium vacancies, eV": {"against pure Si": {"r²SCAN": 2.89, "PBEsol": 3.34, "RPBE": 2.76, "optB86b-vdW": 3.13}}, "binding energy of the lowest pair, eV": {"r²SCAN": -0.03, "PBEsol": -0.01, "RPBE": -0.02, "optB86b-vdW": -0.03}, "activation energy at a fixed concentration of vacancies, eV": {"r²SCAN": 0.84, "PBEsol": 0.86, "RPBE": 0.8, "optB86b-vdW": 0.83}, "r²SCAN binding energy of a pair 5.31 Å apart, eV": -0.03, "the path's highest hop that moves the guest": {"in which": "the guest moves 3.01 Å", "its top over the lowest pair, eV": {"r²SCAN": 0.81, "PBEsol": 0.8, "RPBE": 0.78, "optB86b-vdW": 0.79}}, "directions": "That barrier is for travel within the (0 0 1) plane or any equivalent. No way in all three dimensions was established. A vacancy that goes further than 6.1 Å from the guest wasn't tried, and might open more directions at that barrier.", "agreement": "r²SCAN, PBEsol, RPBE and optB86b-vdW put the migration barrier from 0.78 to 0.86 eV, a spread of 10% of r²SCAN's value."}, "rates": {"about": "Each is log₁₀ of a rate in s⁻¹, as ν exp(−E/kT) with that functional's energy. ν is 2.3 THz, the frequency in a sine-shaped well of the limiting hop's r²SCAN height, length and mass. That leaves out the entropy and the number of equivalent hops, which can add two or more decades, and an error of 0.1 eV is 0.75 decades at 400 °C.", "one pair's passages over the highest saddle": {"100 °C": {"r²SCAN": 1.4, "PBEsol": 0.8, "RPBE": 1.8, "optB86b-vdW": 1.5}, "400 °C": {"r²SCAN": 6.3, "PBEsol": 6.0, "RPBE": 6.5, "optB86b-vdW": 6.3}, "800 °C": {"r²SCAN": 8.5, "PBEsol": 8.4, "RPBE": 8.7, "optB86b-vdW": 8.6}}}, "the lowest form, in r²SCAN": {"form": "The guest is on a site of Si, 0.01 Å from its centre. Empty site: Si (5.3 Å from the guest).", "guest's nearest atoms' distances, Å": {"Ti": [2.73, 2.73, 2.73, 2.73, 2.73, 2.73], "Si": [2.92, 2.92, 3.0, 3.0, 3.02, 3.03]}, "guest's Bader charge, e": -0.71, "guest's Bader volume, Å³": 17.8, "guest's moment, μB": 0.0, "relaxation volume, Å³": 3.1, "atoms around the guest (x y z from it, Å)": "Ti -1.52 0.89 -2.08; Ti -1.52 0.90 2.08; Ti 0.02 -1.77 2.08; Ti 0.02 -1.77 -2.08; Ti 1.55 0.89 -2.07; Ti 1.55 0.89 2.07; Si -2.92 -0.05 0.00; Si -1.49 -2.51 0.00; Si -1.54 2.57 0.00; Si 1.46 -2.62 0.00; Si 1.54 2.60 0.00; Si 3.03 0.01 0.00"}, "the highest saddle, in r²SCAN": {"on a hop in which": "the guest moves 3.01 Å", "guest's nearest atoms' distances, Å": {"Si": [2.4, 2.84], "Ti": [2.51, 2.51, 2.89, 2.89, 2.9, 2.9]}, "guest's Bader charge, e": -0.85, "guest's Bader volume, Å³": 21.8, "guest's moment, μB": 0.0, "relaxation volume, Å³": 4.0, "atoms around the guest (x y z from it, Å)": "Si 2.08 1.20 0.00; Ti -1.12 -0.65 -2.15; Ti -1.12 -0.65 2.15; Si -2.46 -1.42 0.00; Ti 0.47 2.00 -2.04; Ti 0.47 2.00 2.04; Ti 1.97 -0.60 -2.04; Ti 1.97 -0.60 2.04; C 0.45 0.25 -3.19; C 0.45 0.25 3.19"}, "path": {"about": "Energies here are r²SCAN's with the quicker settings, over form A, which is the lowest with the final ones. These hops can be repeated without end, and each round advances the guest by 2.66 Å along [1 2 0] on average.", "forms": {"A": {"energy, eV": 0.0, "form": "The guest is on a site of Si, 0.01 Å from its centre. Empty site: Si (5.3 Å from the guest)."}, "B": {"energy, eV": 0.12, "form": "The guest is on a site of Si, 0.05 Å from its centre. Empty site: Si (3.0 Å from the guest)."}}, "hops": [{"from": "A", "to": "B", "in which": "an atom of Si moves 3.04 Å", "top, eV": 0.71}, {"from": "B", "to": "B", "in which": "an atom of Si moves 2.86 Å", "top, eV": 0.66}, {"from": "B", "to": "B", "in which": "the guest moves 3.01 Å", "top, eV": 0.78}, {"from": "B", "to": "A", "in which": "an atom of Si moves 3.04 Å", "top, eV": 0.71}]}, "run_times": ["r²SCAN relaxation of the perfect supercell, in our DFT code (192 atoms): 189 s on 16 vCPUs (AMD EPYC).", "r²SCAN single points at the full cutoff, on the fine mesh with a search for lower electronic states, and on the coarse mesh, in our DFT code, 2 runs (191 to 192 atoms): 1,131 to 1,144 s each on 32 vCPUs (AMD EPYC, Intel Xeon).", "single points in PBEsol, RPBE, optB86b-vdW, in our DFT code, 2 runs (191 to 192 atoms): 349 to 435 s each on 8 vCPUs (AMD EPYC, Intel Xeon).", "relaxations of a reference crystal or molecule in each functional, in our DFT code, 10 runs (2 to 12 atoms): 4 to 38 s each on 8 vCPUs (AMD EPYC).", "a search for forms and paths with the learned potential PET-OMat-S 1.0, which only proposes structures (191 atoms): 997 s on 8 vCPUs (AMD EPYC).", "a stretch of the search for the lowest path, which is many r²SCAN relaxations and elastic bands, in our DFT code (191 atoms): 126 s on one H100.", "r²SCAN single points at the full cutoff, on the fine mesh with a search for lower electronic states, and on the coarse mesh, in our DFT code, 6 runs (191 to 192 atoms): 56 to 98 s each on one H100.", "single points in PBEsol, RPBE, optB86b-vdW, in our DFT code, 2 runs (191 to 192 atoms): 28 to 76 s each on one H100.", "a search for single sites' forms with the learned potential PET-OMat-S 1.0, which only proposes structures, 2 runs (191 to 192 atoms): 101 to 1,335 s each on 4 vCPUs (AMD EPYC).", "r²SCAN relaxations of one site, in our DFT code, 2 runs (191 to 192 atoms): 210 to 290 s each on 8 vCPUs (AMD EPYC, AMD EPYC 9755)."]}